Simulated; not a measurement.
{"formula": "DyPaSe4", "space_group": "C2/m", "property": "refractive index and optical absorption", "method": {"name": "r²SCAN+rVV10 by independent particles, moved to HSE06's gap, without excitons, local fields, phonons or spin–orbit coupling", "program": "our DFT code", "known_error": "We have no test with 4f electrons held in the core, and in our tests on 54 other crystals with direct gaps over 1.2 eV, it missed the refractive index measured below the gap by 3% on average."}, "notes": ["The onsets share the error of HSE06's gap. In our three tests on gaps that end in an empty f level, HSE06 without spin–orbit coupling lay 0 to 1.1 eV above the measured optical gap.", "Coordinates of k are in the reciprocal axes of the conventional cell.", "The remaining notes are on the crystal's structure and ground state.", "Few compounds of Pa have been made, so a missing competing phase is likelier than usual.", "Dy is calculated as trivalent, with its 4f electrons held in the core, so their moment and levels are left out. Its PAW file is pslibrary's, regenerated with an added f projector that was set by agreement with VASP.", "The gap in r²SCAN+rVV10 is typically 20 to 30% too narrow, by our tests.", "With spin–orbit coupling a gap in r²SCAN+rVV10 is usually too narrow, so it needn't be nearer the real one than the gap without.", "The ground state's values with spin–orbit coupling are our DFT code's without it, plus the changes that VASP finds in r²SCAN, since our DFT code can't add it with our PAW files that hold 4f electrons in the core."], "caution": "Some of these results are doubtful; see the notes after them.", "structure": {"cell": {"a": 14.233, "b": 4.152, "c": 7.051, "beta": 120.19}, "sites": [["Dy", "2a", 0, 0, 0], ["Pa", "2d", 0, 0.5, 0.5], ["Se", "4i", 0.1243, 0, 0.7826], ["Se", "4i", 0.378, 0, 0.6998]], "relaxed_in": "r²SCAN+rVV10", "starting_structure": "a calculated one from the Alexandria database"}, "values": {"refractive_index_at_long_wavelengths": 2.59, "electronic_permittivity": 6.71, "refractive_index_at_589_nm": 2.92, "refractive_index_at_589_nm_by_polarisation": {"nearly perpendicular to the bc plane": 2.54, "along b": 3.07, "at 6° from c": 3.1}, "birefringence_at_long_wavelengths": 0.365, "birefringence_at_589_nm": 0.563, "abbe_number": null, "onset_of_direct_absorption_at_1_per_μm_eV": 2.23, "onset_above_band_gap_eV": 0.35, "onset_of_direct_absorption_at_10_per_μm_eV": 2.75, "direct_absorption_at_589_nm_per_μm": 0.027, "efficiency_of_an_ideal_solar_cell_0.5_μm_thick_by_direct_absorption_percent": 15.1}, "ground_state": {"method": "r²SCAN+rVV10", "program": "our DFT code", "energy_above_hull_meV_per_atom": 24, "magnetic_order_without_4f_moments": "none"}, "notes_on_the_results": {"notes": ["Every transition is moved up by 0.81 eV, which makes the least direct gap 1.97 eV, as in HSE06. The band gap in HSE06 is 1.88 eV, and without phonons nothing is absorbed between the two.", "The transition across r²SCAN+rVV10's least direct gap, at the zone-boundary point k = (1, 0, −0.5), is forbidden or nearly so: its Kane energy 2|p|²/m is under 0.01 eV. The first transition at that point whose mean Kane energy is 1 eV or more lies 2.64 eV higher.", "Some polarisation reaches 1 per μm at 2.15 eV, and at 2.58 eV all of them do, a spread of 0.42 eV. The first polarisation lies along b and the last nearly perpendicular to the bc plane, 90° apart.", "Up to 9 eV, the mean ε₂, smoothed by 0.1 eV, has peaks of 7.3 at 3.5 eV, 7.8 at 4.8 eV and 6.9 at 7.1 eV.", "Light of 589 nm lies above the direct gap, so the index there is the real part of a complex one, which we haven't tested and which can change fast with the wavelength. The mean index rises by 0.3142 from 656 to 486 nm, for an Abbe number of 6.1, which doesn't count, since the crystal absorbs at or near those wavelengths.", "Sunlight (AM1.5G) offers 17.5 mA/cm² above the band gap of 1.88 eV, of which a film 500 nm thick on a mirror, with no reflection at its front, absorbs 10.4 by direct transitions. With only the radiative loss of a perfect absorber with that gap, a film's efficiency would be 15.1%.", "Local fields would lower the index and the absorption most for light polarised perpendicular to its layers. In our tests on four layered semiconductors, that index less the one within the layers was 0.2 to 0.6 too high, so a large birefringence may be half the real one, and a small one many times too small or of the wrong sign. If p, d or f levels of Pa form a band edge, spin–orbit coupling mixes them, which can brighten a weak or forbidden transition, though not one that parity forbids, and can shrink the spread between polarisations. The 4f electrons of Dy are held in the core, so every transition from or to them is missing, and the real crystal can absorb light below these onsets. r²SCAN+rVV10 misplaces the f levels of Pa, so the transitions from or to them are unreliable.", "Spin–orbit coupling, which is left out, narrows the least direct gap by an estimated 0.18 eV, and may move the onsets by as much. The absorption at 589 nm could then be much stronger.", "The remaining notes are on the crystal's structure and ground state.", "The ground state's band edges weren't searched for again with spin–orbit coupling, so its gap with that may be too wide."]}, "run_times": {"this_property": ["Our DFT code, HSE06 single point with band energies (6 atoms, 108 k-points, bands at 5 k-points): 6.5 min on 16 vCPUs (Intel Xeon).", "Our DFT code, r²SCAN+rVV10 single point with independent-particle optics (6 atoms, 96 k-points, 48-point k-mesh for the optics, 94 bands, k·p interpolation between the k-points): 84 s on 4 vCPUs (Intel Xeon).", "Our DFT code, r²SCAN+rVV10 single point with independent-particle optics (6 atoms, 96 k-points, 1 k-point for the optics, 28 empty bands): 41 s on 4 vCPUs (Intel Xeon).", "Together these used 1.9 vCPU-hours."]}}